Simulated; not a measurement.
{"material": "amorphous SiO₂/largely crystalline HfO₂ with an oxide layer of Tc, at 10.9×10¹⁴ cations/cm²", "family": "thinner and thicker dipole layers between amorphous silica and largely crystalline hafnia", "design": {"dopant": "Tc", "codopant": null, "share": 50, "cations": 12}, "added_cations_1e14_per_cm2": {"Tc": 10.88}, "method": "Learned potentials made this structure. NEP89 quenched the two films, and PET-MAD relaxed them, and then, with every mass set to 25 u, melted the middle of the stack at 5000 K, held it at 3200 K for 4.5 ps, cooled it to 1400 K in 9 ps and then to 100 K, and relaxed it. r²SCAN at 500 eV (PAW, Γ point, dipole correction) then relaxed it for up to 12 steps, towards 0.12 eV/Å. Atoms tagged 0 stayed where the potentials put them, and those tagged 2 moved as one body. The undoped stacks' and crystalline oxides' values were calculated beforehand in the DFT code, with the same PAW files. A threshold shift is the vacuum step of a blank, which is the same stack with a layer of HfO₂, less this stack's. In trials with Tc alone, at eight cations a cell, no chain of bonds joined the silica to the hafnia in 8 of 11 cells. The shift of such a cell is that of two separate faces with the oxide between them, and not of a bonded gate stack. The blank's layer has as many cations as this one. What HSE06 adds to the blank is taken from a blank with eight. No cell was tested for whether bonds still join the silica to the hafnia.", "check_against_measurements": "At this dose the method failed its check. With La, Al and Y, mean shifts from the blank were 0.37 V off, where predicting no shift gives 0.29, though the three came out in the measured order. From the stack with no layer, which wasn't the check's zero, they were 0.20 V off. The measured values were interpolated or scaled from other doses, and the other elements and quantities are unchecked at this one. No measured shift was compared for Tc.", "limits": "There is no silicon channel, gate metal or fixed charge, and the layer was put at the interface by hand. The potentials have no explicit long-range electrostatics. PET-MAD's energies favour large dipoles more than r²SCAN's do, so it probably exaggerates differences between layers. The slab's free faces can set its gap. The melt's height is fixed by an assumed volume for each oxide, which the added thickness mostly repeats.", "note": "This is one small glass. Its step scatters from glass to glass by 0.6 to 1.2 V, depending on the layer, so only the mean of many is a prediction. A state's shares are as the DFT code divides it among the atoms, and another division would give other shares.", "zero_of_the_shifts": "The blank only adds HfO₂ to HfO₂, which should shift nothing, yet its vacuum step lies 0.41 ± 0.05 V from that of the stack with no layer, for an unknown cause. So the zero of these shifts is unsure by about that much, and those from the blank were mostly more negative than the measured ones.", "left_out_of_the_mean_because": "the gap was under 0.2 eV", "r2SCAN": {"vacuum_step_hafnia_less_silica_eV": -1.891, "slab_gap_eV": 0.01, "highest_filled_state_shares": {"O": 0.76, "Si": 0.0, "Hf": 0.01, "Tc": 0.24}, "lowest_empty_state_shares": {"O": 0.78, "Si": 0.0, "Hf": 0.01, "Tc": 0.21}, "threshold_shift_V": -0.101, "largest_force_left_eV_per_angstrom": 0.5, "dopants": {"Tc": {"effective_coordination_number": 3.84, "oxygen_bond_angstrom": 1.729, "share_of_its_oxygens_on_Si": 0.13, "share_of_its_oxygens_on_Hf": 0.2}}, "Si_O_Si_bridges": 45, "oxygens_on_one_Si": 6, "O_O_bonds": 1}, "structure_from_the_learned_potentials": {"cell_angstrom": [10.5, 10.5, 36.0], "elements": "O O Si O Si Si Si O O O O Si O O O O O O O Si O Si O Si O Si Si O O Si O Si O O O O O Si O O Si O Si Si O O Si O O O O Si Si O O O Si O Si O O O O O O O O Si O Si Si O Hf O O Hf O Hf O O Hf O Hf O O O O O Hf Hf O O Hf O O O O Hf O O Hf O O O O O O O Hf Hf O O O O Hf O Hf O Hf Hf O O Hf Hf Hf O O Hf O O Hf O Hf O O O O Hf O Hf O O O O O Tc O O O O O O O O O O Tc Tc O O O O O Tc O Tc O Tc O O Tc O O O Tc O O O O O O O Tc O Tc O O O O O O Tc O O O Tc O O", "tags": "011100011011011010010101011011011011110001000101111110110001100010011101221111111222212112211211212112111122122121222221122211212222211122112121111111111111111111111111111111111111111111111111111111", "positions_angstrom": [[1.367, 3.552, 9.275], [0.927, 4.783, 11.492], [6.878, 4.853, 9.866], [6.595, 2.393, 12.966], [2.68, 0.043, 7.48], [1.785, 3.06, 7.778], [7.221, 2.867, 6.163], [3.919, 8.537, 10.984], [8.779, 8.954, 11.103], [1.906, 1.447, 7.711], [6.135, 9.812, 11.595], [4.737, 7.47, 14.348], [5.672, 4.278, 8.867], [0.758, 7.419, 15.716], [6.649, 3.998, 25.139], [3.459, 10.0, 8.826], [3.984, 2.241, 13.756], [0.466, 3.497, 6.853], [2.461, 7.602, 8.805], [5.271, 3.19, 13.466], [6.526, 1.433, 5.762], [1.959, 6.602, 15.001], [8.234, 2.994, 7.516], [7.535, 10.002, 10.784], [9.153, 5.465, 6.786], [4.651, 5.632, 11.759], [0.057, 1.338, 12.365], [6.089, 9.77, 6.996], [0.261, 2.18, 11.0], [4.614, 9.529, 12.092], [8.081, 5.749, 9.104], [10.432, 8.97, 11.074], [4.821, 4.104, 12.222], [5.876, 3.805, 6.376], [7.405, 5.154, 13.779], [7.039, 10.098, 15.291], [5.939, 5.875, 10.782], [1.354, 3.352, 10.835], [10.291, 7.312, 8.099], [7.688, 7.738, 7.574], [4.943, 3.433, 7.687], [9.155, 6.083, 12.043], [8.811, 6.591, 7.906], [9.366, 3.856, 6.633], [3.839, 0.305, 6.332], [3.142, 5.987, 11.203], [5.399, 0.698, 6.728], [1.409, 1.585, 13.291], [7.077, 3.538, 19.246], [6.502, 8.98, 17.703], [3.362, 7.337, 15.232], [1.629, 6.211, 11.834], [7.82, 2.394, 11.885], [5.242, 8.067, 8.786], [7.586, 3.694, 10.852], [2.74, 2.727, 11.421], [3.756, 8.474, 9.357], [8.5, 3.417, 5.244], [6.584, 8.789, 8.163], [3.61, 0.304, 12.137], [1.476, 0.212, 23.317], [1.533, 9.385, 7.183], [3.312, 3.668, 7.476], [7.314, 9.8, 9.212], [7.88, 1.067, 10.958], [0.505, 9.265, 9.576], [5.182, 1.82, 7.919], [9.689, 7.719, 15.464], [0.717, 0.042, 17.919], [2.932, 1.68, 12.662], [1.046, 8.33, 8.362], [0.195, 10.243, 12.056], [8.433, 9.553, 29.222], [4.935, 0.489, 30.749], [7.188, 0.559, 21.326], [1.467, 0.09, 25.387], [1.41, 9.241, 27.075], [6.666, 7.929, 26.591], [5.108, 0.246, 23.233], [10.118, 4.612, 20.906], [10.189, 2.647, 26.612], [10.18, 5.421, 28.94], [1.429, 4.302, 29.226], [3.183, 0.165, 28.937], [3.181, 5.413, 28.931], [4.937, 6.757, 26.847], [10.183, 0.17, 28.929], [5.162, 1.474, 26.53], [1.616, 5.131, 25.282], [6.683, 6.889, 30.322], [1.431, 0.487, 30.75], [6.665, 9.494, 25.234], [4.75, 10.376, 25.312], [1.428, 2.93, 30.7], [6.664, 6.544, 25.037], [3.136, 9.165, 25.112], [4.928, 2.931, 30.704], [4.946, 5.325, 25.373], [3.181, 2.887, 28.744], [4.558, 10.161, 19.052], [6.701, 2.746, 26.696], [8.43, 5.741, 30.756], [4.861, 9.247, 27.063], [0.786, 8.232, 22.693], [8.926, 7.194, 21.926], [10.186, 4.166, 25.252], [10.182, 8.144, 28.743], [6.682, 8.142, 28.739], [8.3, 5.259, 25.339], [10.183, 6.891, 30.328], [4.932, 5.74, 30.745], [9.687, 6.803, 24.622], [10.183, 2.894, 28.742], [8.413, 4.046, 27.083], [3.183, 6.886, 30.319], [3.182, 8.139, 28.735], [10.184, 1.638, 30.324], [6.684, 0.17, 28.932], [6.683, 1.636, 30.327], [3.222, 2.602, 26.62], [1.441, 1.522, 26.897], [8.433, 0.488, 30.75], [1.432, 9.553, 29.221], [3.182, 1.636, 30.328], [10.14, 7.864, 26.682], [8.144, 6.398, 19.207], [8.432, 8.183, 30.695], [3.13, 7.823, 26.602], [4.931, 8.181, 30.693], [8.434, 2.929, 30.698], [4.932, 4.298, 29.225], [6.683, 5.417, 28.934], [8.432, 4.305, 29.227], [5.611, 5.024, 17.426], [5.749, 7.104, 21.216], [8.292, 1.511, 26.656], [1.434, 8.181, 30.694], [4.934, 9.552, 29.221], [4.92, 4.028, 27.086], [8.563, 10.489, 25.289], [1.434, 5.74, 30.751], [8.507, 9.292, 27.027], [6.677, 2.891, 28.747], [8.442, 6.728, 26.83], [3.089, 6.605, 21.58], [6.756, 5.164, 15.562], [1.706, 6.293, 13.46], [7.834, 4.22, 16.378], [5.863, 2.776, 22.17], [1.974, 5.133, 15.779], [2.835, 1.776, 21.319], [0.617, 2.767, 16.887], [7.487, 1.398, 24.046], [10.277, 9.152, 25.09], [10.339, 0.383, 15.352], [5.148, 9.83, 20.04], [6.422, 1.263, 22.635], [10.149, 4.26, 22.548], [2.77, 9.531, 21.098], [4.933, 5.296, 23.166], [8.059, 0.75, 17.564], [8.601, 4.762, 23.217], [0.468, 0.472, 20.683], [7.669, 9.793, 16.817], [7.04, 7.663, 12.791], [8.305, 6.719, 13.324], [5.455, 3.962, 14.905], [1.226, 4.422, 17.295], [4.719, 6.431, 13.14], [0.762, 7.561, 11.435], [5.523, 3.93, 18.777], [10.431, 5.364, 17.744], [9.18, 8.7, 16.639], [10.31, 2.599, 22.674], [4.612, 5.922, 21.579], [8.588, 9.06, 19.723], [8.699, 9.523, 23.269], [3.212, 6.434, 25.052], [2.51, 0.738, 15.987], [1.277, 6.686, 26.598], [9.159, 2.078, 12.856], [3.252, 3.933, 25.109], [9.078, 7.494, 20.091], [9.482, 8.15, 13.899], [9.758, 8.123, 23.326], [1.515, 4.006, 27.044], [4.69, 8.921, 13.614], [8.686, 6.425, 15.325], [3.17, 1.194, 25.143], [2.405, 4.4, 18.489], [10.219, 1.204, 25.143], [1.891, 0.386, 21.59], [1.076, 5.088, 23.227], [4.65, 4.66, 20.244], [4.748, 2.525, 18.286], [0.931, 0.942, 16.519], [0.204, 7.354, 19.683], [5.934, 6.939, 15.342]]}, "structure_after_r2SCAN": {"cell_angstrom": [10.5, 10.5, 36.0], "elements": "O O Si O Si Si Si O O O O Si O O O O O O O Si O Si O Si O Si Si O O Si O Si O O O O O Si O O Si O Si Si O O Si O O O O Si Si O O O Si O Si O O O O O O O O Si O Si Si O Hf O O Hf O Hf O O Hf O Hf O O O O O Hf Hf O O Hf O O O O Hf O O Hf O O O O O O O Hf Hf O O O O Hf O Hf O Hf Hf O O Hf Hf Hf O O Hf O O Hf O Hf O O O O Hf O Hf O O O O O Tc O O O O O O O O O O Tc Tc O O O O O Tc O Tc O Tc O O Tc O O O Tc O O O O O O O Tc O Tc O O O O O O Tc O O O Tc O O", "tags": "011100011011011010010101011011011011110001000101111110110001100010011101221111111222212112211211212112111122122121222221122211212222211122112121111111111111111111111111111111111111111111111111111111", "positions_angstrom": [[1.367, 3.552, 9.275], [0.951, 4.81, 11.506], [6.877, 4.86, 9.867], [6.595, 2.442, 12.965], [2.68, 0.043, 7.48], [1.785, 3.06, 7.778], [7.221, 2.867, 6.163], [3.914, 8.544, 10.979], [8.784, 8.975, 11.098], [1.906, 1.447, 7.711], [6.131, 9.822, 11.569], [4.771, 7.531, 14.326], [5.672, 4.278, 8.867], [0.828, 7.644, 15.672], [6.283, 4.783, 24.884], [3.459, 10.0, 8.826], [3.984, 2.235, 13.719], [0.466, 3.497, 6.853], [2.461, 7.602, 8.805], [5.249, 3.208, 13.442], [6.526, 1.433, 5.762], [1.981, 6.712, 15.009], [8.234, 2.994, 7.516], [7.536, 10.017, 10.78], [9.153, 5.465, 6.786], [4.658, 5.668, 11.757], [0.054, 1.367, 12.362], [6.089, 9.77, 6.996], [0.254, 2.22, 11.006], [4.615, 9.555, 12.065], [8.081, 5.749, 9.104], [10.433, 8.991, 11.076], [4.802, 4.135, 12.21], [5.876, 3.805, 6.376], [7.377, 5.257, 13.852], [7.537, 10.568, 14.621], [5.944, 5.893, 10.772], [1.354, 3.381, 10.838], [10.291, 7.312, 8.099], [7.688, 7.738, 7.574], [4.943, 3.433, 7.687], [9.138, 6.062, 12.037], [8.811, 6.591, 7.906], [9.366, 3.856, 6.633], [3.839, 0.305, 6.332], [3.146, 6.025, 11.216], [5.399, 0.698, 6.728], [1.419, 1.6, 13.27], [7.084, 3.871, 19.212], [6.341, 9.622, 16.852], [3.407, 7.398, 15.215], [1.636, 6.244, 11.854], [7.82, 2.412, 11.889], [5.242, 8.067, 8.786], [7.587, 3.71, 10.855], [2.74, 2.747, 11.4], [3.756, 8.474, 9.357], [8.5, 3.417, 5.244], [6.584, 8.789, 8.163], [3.603, 0.322, 12.076], [1.116, 0.967, 23.054], [1.533, 9.385, 7.183], [3.312, 3.668, 7.476], [7.314, 9.8, 9.212], [7.874, 1.082, 10.964], [0.505, 9.265, 9.576], [5.182, 1.82, 7.919], [9.764, 7.876, 15.361], [1.075, 0.024, 17.854], [2.932, 1.687, 12.624], [1.046, 8.33, 8.362], [0.198, 10.277, 12.038], [8.068, 10.308, 28.965], [4.57, 1.244, 30.492], [6.71, 1.157, 20.974], [1.114, 0.866, 25.126], [1.047, 10.014, 26.817], [6.311, 8.714, 26.329], [4.727, 1.113, 22.989], [9.756, 5.289, 20.676], [9.798, 3.388, 26.345], [9.815, 6.176, 28.683], [1.064, 5.057, 28.969], [2.818, 0.92, 28.68], [2.816, 6.168, 28.674], [4.579, 7.545, 26.608], [9.818, 0.925, 28.672], [4.794, 2.265, 26.265], [1.234, 5.912, 25.045], [6.318, 7.644, 30.065], [1.066, 1.242, 30.493], [6.28, 10.301, 24.989], [4.385, 11.165, 25.067], [1.063, 3.684, 30.443], [6.303, 7.332, 24.799], [2.786, 9.939, 24.856], [4.563, 3.686, 30.447], [4.581, 6.11, 25.154], [2.816, 3.642, 28.487], [4.18, 10.908, 18.222], [6.334, 3.53, 26.44], [8.065, 6.496, 30.499], [4.489, 10.033, 26.815], [0.474, 8.971, 22.315], [8.623, 7.904, 21.621], [9.821, 4.894, 24.994], [9.816, 8.899, 28.486], [6.317, 8.897, 28.482], [7.952, 6.044, 25.084], [9.818, 7.646, 30.071], [4.567, 6.494, 30.488], [9.392, 7.534, 24.437], [9.818, 3.649, 28.485], [8.049, 4.812, 26.83], [2.818, 7.641, 30.062], [2.817, 8.894, 28.478], [9.818, 2.392, 30.067], [6.319, 0.925, 28.675], [6.318, 2.39, 30.07], [2.848, 3.382, 26.359], [1.069, 2.302, 26.637], [8.068, 1.243, 30.493], [1.067, 10.308, 28.964], [2.817, 2.391, 30.071], [9.776, 8.617, 26.4], [7.32, 6.704, 19.336], [8.066, 8.938, 30.438], [2.76, 8.603, 26.349], [4.566, 8.936, 30.436], [8.069, 3.684, 30.44], [4.566, 5.053, 28.968], [6.318, 6.172, 28.677], [8.067, 5.06, 28.97], [5.53, 5.182, 17.359], [5.394, 8.274, 21.431], [7.882, 2.282, 26.294], [1.069, 8.936, 30.437], [4.568, 10.307, 28.964], [4.55, 4.81, 26.84], [8.216, 11.214, 24.938], [1.069, 6.495, 30.494], [8.168, 10.062, 26.728], [6.312, 3.646, 28.489], [8.067, 7.495, 26.604], [2.831, 7.462, 21.3], [6.603, 5.205, 15.578], [1.716, 6.35, 13.477], [7.774, 4.402, 16.401], [5.623, 3.519, 21.747], [1.948, 5.274, 15.833], [2.279, 2.825, 21.206], [1.311, 2.711, 16.887], [7.217, 2.143, 23.607], [9.974, 9.908, 24.786], [10.5, 0.532, 15.394], [4.783, 10.375, 19.108], [6.079, 1.982, 22.277], [9.789, 4.974, 22.321], [2.65, 10.618, 20.832], [4.57, 6.107, 22.953], [8.15, 1.162, 17.072], [8.242, 5.5, 22.976], [0.176, 1.231, 20.386], [7.778, 10.243, 16.253], [7.074, 7.714, 12.836], [8.348, 6.759, 13.328], [5.362, 3.973, 14.892], [1.256, 4.492, 17.341], [4.76, 6.469, 13.133], [0.76, 7.584, 11.444], [5.566, 4.502, 18.953], [10.201, 5.019, 17.566], [9.11, 8.938, 16.399], [9.932, 3.312, 22.47], [4.394, 6.935, 21.451], [7.83, 9.401, 19.318], [8.246, 10.164, 23.051], [2.846, 7.213, 24.817], [2.73, 0.426, 15.763], [0.928, 7.455, 26.382], [9.159, 2.101, 12.855], [2.875, 4.719, 24.863], [8.43, 7.908, 19.815], [9.535, 8.217, 13.766], [9.503, 8.884, 23.063], [1.143, 4.782, 26.792], [4.706, 8.976, 13.588], [8.864, 6.523, 15.259], [2.801, 1.974, 24.894], [2.241, 4.855, 18.638], [9.856, 1.945, 24.893], [1.559, 1.295, 21.357], [0.72, 5.808, 22.98], [4.812, 5.806, 20.1], [4.481, 3.223, 18.992], [1.277, 0.893, 16.436], [-0.585, 7.677, 19.076], [5.965, 7.039, 15.335]]}, "run_times": ["melt and quench of 2 cells with the learned potential PET-MAD, 64 runs (198 atoms): 2,517 to 8,341 s each on 4 vCPUs (AMD EPYC, Intel Xeon).", "r²SCAN relaxation, 91 runs (198 atoms): 390 to 1,770 s each on 16 vCPUs (AMD EPYC, Intel Xeon).", "HSE06 single point (198 atoms): 1,706 s on 16 vCPUs (AMD EPYC).", "r²SCAN relaxation, 2 runs (198 atoms): 1,779 to 1,845 s each on 16 vCPUs (AMD EPYC, Intel Xeon)."]}